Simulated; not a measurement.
{"formula": "HfMo2O8", "space_group": "C2/c", "property": "point defect", "of": {"defect": "interstitial Hf"}, "method": {"name": "DD-RSH-CAM supercell at one k-point, with the atoms held where r²SCAN left them after a search in PBEsol, and corrected for its size", "program": "VASP 6.6.1, with our DFT code for the band gap and the permittivities, and pydefect 0.10.1 for the correction", "known_error": "This sort of defect wasn't checked systematically, but donors' levels deeper than 0.1 eV were 0.4 eV from measured ones on average, and anion vacancies' 0.2 eV."}, "notes": ["Charges from +4 to −2 were calculated, in a supercell of 88 atoms whose images lie 10.8 Å apart. There, at one mean-value k-point, away from Γ, VASP relaxed 22 defect structures with PBEsol, and then, with r²SCAN, the best at each charge that the defect held. A relaxation stops, often at its first step in the second functional, once it is predicted to gain under 4 meV more in the first or 8 meV in the second, and that gain is counted. One that runs out of steps may have up to 50 meV left. The size correction (after Kumagai and Oba) uses a static permittivity of 10.8 to 15.3 by axis.", "Where Hf has a partly filled d or f shell, its levels are less sure, since its structures and spins are r²SCAN's, and a hybrid too can misplace such a shell.", "Each charge's spin was chosen in PBEsol, at a k-point that splits degenerate levels, so a higher one may be the true one. Only its likeliest places were calculated, so a lower one may have been missed. Only the nearest neighbours are listed, so longer bonds may be left out.", "The remaining notes are on the crystal's structure and ground state.", "In a wide-gap oxide of Ti, V, Nb, Ta, Mo or W, the gap in r²SCAN is typically 0 to 15% below the measured edge of absorption, by our tests."], "caution": "Some of these results are doubtful; see the notes after them.", "structure": {"cell": {"a": 11.453, "b": 7.882, "c": 7.444, "beta": 122.28}, "sites": [["Hf", "4e", 0, 0.0192, 0.25], ["Mo", "8f", 0.2179, 0.278, 0.7577], ["O", "8f", 0.0931, 0.1127, 0.58], ["O", "8f", 0.1333, 0.4629, 0.6639], ["O", "8f", 0.1451, 0.2034, 0.2873], ["O", "8f", 0.1534, 0.1644, 0.9381]], "relaxed_in": "r²SCAN", "starting_structure": "a calculated one from the Materials Project"}, "values": {"host_band_gap_eV": 5.55, "stable_charges": [4, 2, 1, 0, -2], "transition_levels": [{"charges": "+4/+2", "above_valence_band_eV": 3.08, "below_conduction_band_eV": 2.47}, {"charges": "+2/+1", "above_valence_band_eV": 3.67, "below_conduction_band_eV": 1.88}, {"charges": "+1/0", "above_valence_band_eV": 3.94, "below_conduction_band_eV": 1.61}, {"charges": "0/-2", "above_valence_band_eV": 4.42, "below_conduction_band_eV": 1.13}]}, "ground_state": {"method": "r²SCAN", "program": "our DFT code", "energy_above_hull_meV_per_atom": 0, "magnetic_order": "none"}, "notes_on_the_results": {"notes": ["VASP then ran DD-RSH-CAM on seven of the defect's structures and on the perfect cell, with the atoms held. Those are the states that were stable in r²SCAN or might become so, and the hybrid hasn't tested any other charge. The valence-band top is the perfect cell's highest level, moved by r²SCAN's step from its k-point to the true top, and the gap of 5.6 eV is DD-RSH-CAM's by our DFT code. These values leave out spin–orbit coupling, which hardly changes the ground state's gap. DD-RSH-CAM's share of exact exchange falls from 100% at short range to 22% at long range, which is the inverse of the crystal's electronic permittivity, and is half way between at 0.3 Å. Where a band edge is made of d levels whose shell isn't full, DD-RSH-CAM's gap can be far too wide: by 1 to 3 eV in the monoxides from MnO to NiO (Liu et al., 2020, J. Phys.: Condens. Matter 32, 015502). In our tests it is 0.7 eV too wide in TiO₂, whose shell is empty, and in LiCoO₂, whose cobalt has no moment, it is 6.5 eV where HSE06 gives 4.2.", "As the Fermi level rises through the gap, the defect's charge goes from +4 to +2, then +1, then 0, then −2. (+4/+2) lies 3.08 eV above the valence-band top and 2.47 eV below the conduction-band bottom. It takes more than one electron at once (negative U), and there the charge +3 lies 0.42 eV higher. (+2/+1) lies 3.67 eV above the valence-band top and 1.88 eV below the conduction-band bottom. (+1/0) lies 3.94 eV above the valence-band top and 1.61 eV below the conduction-band bottom. (0/−2) lies 4.42 eV above the valence-band top and 1.13 eV below the conduction-band bottom. It takes more than one electron at once (negative U), and there the charge −1 lies 0.29 eV higher.", "Counting from the valence-band top, the study from r²SCAN's energies, in HSE06's gap of 4.4 eV, has (+4/+3) at 2.70 eV; (+3/+2) at 2.74 eV; (+2/+1) at 3.22 eV; (+1/0) at 3.48 eV; (0/−1) at 3.90 eV; (−1/−2) at 4.13 eV. That puts (+4/+3) 1.67 eV, (+3/+2) 1.64 eV, (+2/+1) 1.16 eV, (+1/0) 0.90 eV, (0/−1) 0.48 eV and (−1/−2) 0.25 eV below HSE06's conduction-band bottom.", "At a charge of +4, it has 6 O at 2.01 to 2.12 Å. At a charge of +2, with two unpaired electrons and 80% of the atoms' spin on two Mo, it has 6 O at 1.91 to 2.23 Å. At a charge of +1, with three unpaired electrons and 80% of the atoms' spin on three Mo, it has 6 O at 1.93 to 2.21 Å. At a charge of 0, with two unpaired electrons and 81% of the atoms' spin on four Mo, it has 6 O at 1.96 to 2.19 Å. At a charge of −2, with four unpaired electrons and 84% of the atoms' spin on six Mo, it has 6 O at 1.97 to 2.14 Å.", "At a charge of +3, DD-RSH-CAM leaves a force of 3.1 eV/Å, net of any in the perfect cell, on an atom of a localised state that misses being stable by 0.42 eV, so that state might gain up to some tenths of an eV by relaxing.", "In the study in r²SCAN, the last electron at a charge of −2 is bound hardly more deeply, if at all, than one that traps itself in the perfect crystal, which gains 0.57 eV with its self-interaction avoided. So it may belong or pass to the host, and that charge may not be stable.", "Another form of this crystal is 3 meV per atom lower, so this one may be unstable to a distortion that this supercell can't hold."]}, "run_times": {"this_property": ["Our DFT code, r²SCAN DFPT permittivity and Born charges with their ground state (22 atoms, 36 k-points, further k-points of its own for the field's response): 4 s on one H100 GPU.", "Our DFT code, RPA@r²SCAN dielectric matrix at one q-point with its ground state (22 atoms, 2 k-points, 1,185 empty bands, 150 eV screening cutoff): 27 s on 16 vCPUs (AMD EPYC).", "Our DFT code, DD-RSH-CAM single point (22 atoms, 3×3×3 k-mesh): 70 s on 16 vCPUs (AMD EPYC).", "Our DFT code, DD-RSH-CAM's screened stand-in single point with band energies (22 atoms, 3×3×3 k-mesh, bands at 3 k-points): 1.7 min on 16 vCPUs (AMD EPYC).", "Our DFT code, r²SCAN single point (22 atoms, 36 k-points): 14 s on 4 vCPUs (AMD EPYC).", "Our DFT code, HSE06 single point with band energies (22 atoms, 3×3×3 k-mesh, bands at 3 k-points): 88 s on 16 vCPUs (AMD EPYC).", "Our DFT code, r²SCAN single point with band energies (22 atoms, 75 k-points, bands at 4 k-points): 17 s on 4 vCPUs (AMD EPYC).", "Our DFT code, r²SCAN DFPT Γ-point phonons, permittivity and Born charges with their ground state (22 atoms, 36 k-points, further k-points of its own for the field's response): 57 s on 16 vCPUs (AMD EPYC).", "pydefect, finite-size charge corrections, 30 runs: 2 to 5 s each on 4 vCPUs, summing to 80 s.", "Its runs, timed or not, include those on the perfect crystal, and the semilocal search for the defect's structures."]}}